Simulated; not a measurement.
{"material": "amorphous SiO₂/largely crystalline HfO₂ with an oxide layer of 50% Ce and 50% Mg", "family": "dipole layers between amorphous silica and largely crystalline hafnia", "design": {"dopant": "Ce", "codopant": "Mg", "share": 50}, "added_cations_1e14_per_cm2": {"Ce": 3.63, "Mg": 3.63}, "method": "Learned potentials made this structure. NEP89 quenched the two films, and PET-MAD relaxed them, and then, with every mass set to 25 u, melted the middle of the stack at 5000 K, held it at 3200 K for 4.5 ps, cooled it to 1400 K in 9 ps and then to 100 K, and relaxed it. r²SCAN at 500 eV (PAW, Γ point, dipole correction) then relaxed it for up to 12 steps, towards 0.12 eV/Å. Atoms tagged 0 stayed where the potentials put them, and those tagged 2 moved as one body. The undoped stacks' and crystalline oxides' values were calculated beforehand in the DFT code, with the same PAW files. A threshold shift is the vacuum step of a blank, which is the same stack with a layer of HfO₂, less this stack's.", "check_against_measurements": "This method missed its check: for six elements, differences between mean shifts were 0.32 V off, where 0.25 was allowed and predicting no change gives 0.44. That supports a large change's direction, and not its size. The other quantities are unchecked. No measured shift was compared for Ce.", "limits": "There is no silicon channel, gate metal or fixed charge, and the layer was put at the interface by hand. The potentials have no explicit long-range electrostatics. PET-MAD's energies favour large dipoles more than r²SCAN's do, so it probably exaggerates differences between layers. The slab's free faces can set its gap. The melt's height is fixed by an assumed volume for each oxide, which the added thickness mostly repeats.", "note": "This is one small glass. Its step scatters from glass to glass by 0.6 to 1.2 V, depending on the layer, so only the mean of many is a prediction. A state's shares are as the DFT code divides it among the atoms, and another division would give other shares.", "zero_of_the_shifts": "The blank only adds HfO₂ to HfO₂, which should shift nothing, yet its vacuum step lies 0.26 ± 0.05 V from that of the stack with no layer, for an unknown cause. So the zero of these shifts is unsure by about that much, and those from the blank were mostly more negative than the measured ones.", "threshold_shift_of_all_cells_V": {"mean": -0.422, "standard_error": 0.064, "cells": 125, "mean_from_the_stack_with_no_layer": -0.147}, "r2SCAN": {"vacuum_step_hafnia_less_silica_eV": -1.265, "slab_gap_eV": 1.28, "highest_filled_state_shares": {"O": 0.93, "Si": 0.02, "Hf": 0.0, "Ce": 0.04, "Mg": 0.01}, "lowest_empty_state_shares": {"O": 0.06, "Si": 0.0, "Hf": 0.0, "Ce": 0.93, "Mg": 0.0}, "threshold_shift_V": 0.531, "largest_force_left_eV_per_angstrom": 0.078, "dopants": {"Ce": {"effective_coordination_number": 5.09, "oxygen_bond_angstrom": 2.23, "share_of_its_oxygens_on_Si": 0.37, "share_of_its_oxygens_on_Hf": 0.68}, "Mg": {"effective_coordination_number": 4.77, "oxygen_bond_angstrom": 2.022, "share_of_its_oxygens_on_Si": 0.33, "share_of_its_oxygens_on_Hf": 0.72}}, "Si_O_Si_bridges": 42, "oxygens_on_one_Si": 12, "O_O_bonds": 0}, "structure_from_the_learned_potentials": {"cell_angstrom": [10.5, 10.5, 29.0], "elements": "O O Si O O O O O O O Si O O O Si Si O O Si Si O O Si Si O O Si O Si Si O Si Si Si Si Si O Si Si O Si O Si O O O O O Si O O O O O O Si O O O O O O O Si O O Si O O O O O O Hf Hf Hf O O O Hf O O O O O Hf O O O Hf Hf Hf O O O Hf O O O O O Hf O O O O O O O Hf O O O O Hf O Hf O O Hf Hf O O O Hf O O O O O Hf O Hf Hf Hf Hf O Hf O O O Hf O Hf O Ce O O O Ce O O O Mg O Ce Mg O Mg O O O Mg Ce", "tags": "10100010110100101111011010000011100011111111101011110000100000100001011122112221211122111112122221211212212122121111121221112222222111121112222111111111111111111111", "positions_angstrom": [[8.425, 8.658, 10.325], [10.096, 2.97, 6.334], [1.247, 9.522, 11.405], [10.276, 7.886, 8.457], [8.275, 9.634, 7.813], [0.673, 5.413, 7.575], [8.181, 4.648, 10.68], [6.567, 9.819, 5.668], [1.138, 6.328, 10.022], [1.348, 0.318, 12.32], [7.968, 6.648, 6.682], [6.763, 4.029, 14.461], [10.433, 0.871, 7.878], [6.603, 4.826, 8.675], [8.282, 3.568, 14.095], [10.237, 1.318, 6.323], [9.458, 4.504, 13.461], [6.865, 9.396, 14.672], [7.795, 1.278, 11.967], [2.119, 5.406, 10.897], [8.426, 7.992, 5.827], [3.488, 2.268, 11.551], [5.889, 0.096, 14.038], [3.906, 7.888, 8.233], [3.444, 6.26, 11.382], [9.047, 0.356, 5.699], [1.273, 0.52, 8.709], [5.052, 3.951, 6.853], [8.095, 9.594, 6.201], [8.754, 8.41, 8.765], [6.425, 6.625, 10.738], [3.861, 7.866, 11.228], [3.156, 2.647, 10.012], [2.573, 0.771, 6.169], [4.541, 2.48, 7.304], [5.128, 10.182, 6.334], [2.514, 8.606, 11.714], [8.42, 8.719, 14.671], [9.011, 8.967, 11.792], [8.272, 8.132, 13.042], [6.65, 5.118, 10.314], [4.856, 8.274, 12.401], [0.247, 3.814, 12.666], [2.666, 4.202, 9.991], [1.382, 4.928, 12.267], [2.347, 10.496, 7.605], [4.365, 10.075, 14.167], [4.578, 6.407, 8.084], [9.012, 3.352, 10.232], [2.426, 9.197, 17.714], [5.692, 4.198, 11.308], [8.034, 2.014, 10.517], [7.896, 7.128, 8.252], [5.435, 1.147, 7.016], [3.135, 2.264, 6.508], [9.962, 4.317, 7.296], [8.809, 0.03, 12.041], [4.354, 2.448, 8.91], [2.32, 7.533, 7.994], [6.473, 6.124, 6.325], [8.878, 5.3, 6.572], [1.109, 0.936, 5.488], [4.16, 8.392, 9.742], [0.96, 6.769, 8.469], [9.624, 3.639, 8.743], [4.681, 8.892, 7.219], [5.628, 5.337, 7.476], [1.876, 1.809, 9.456], [3.78, 10.468, 5.41], [0.037, 8.552, 11.859], [9.705, 9.592, 14.885], [1.025, 9.895, 9.841], [5.988, 5.841, 21.58], [7.243, 2.339, 23.161], [6.337, 2.297, 19.455], [6.624, 2.703, 16.236], [8.711, 5.843, 21.766], [5.989, 2.34, 21.579], [5.951, 0.59, 23.536], [3.9, 7.682, 14.386], [5.949, 7.596, 23.535], [2.146, 4.242, 19.651], [10.081, 7.635, 19.84], [7.407, 1.775, 17.721], [0.696, 4.092, 23.528], [9.827, 7.591, 22.054], [4.863, 0.666, 19.784], [0.705, 4.426, 15.681], [1.9, 0.715, 15.704], [3.81, 7.632, 18.197], [1.563, 6.138, 15.897], [7.245, 9.338, 23.161], [7.413, 0.645, 19.965], [3.463, 2.342, 21.775], [5.991, 9.336, 21.578], [9.826, 4.091, 22.053], [0.697, 0.591, 23.528], [10.202, 0.548, 19.984], [8.713, 9.34, 21.767], [4.959, 5.767, 18.076], [4.988, 7.702, 19.887], [4.575, 7.594, 22.066], [4.628, 7.712, 16.166], [8.392, 7.589, 23.584], [3.138, 4.091, 23.588], [1.907, 8.003, 15.139], [5.95, 4.093, 23.536], [3.935, 2.855, 14.311], [8.39, 4.091, 23.58], [1.988, 9.34, 23.161], [7.56, 6.974, 18.89], [0.696, 7.591, 23.528], [5.02, 9.415, 17.88], [5.47, 6.362, 13.827], [3.626, 4.172, 18.319], [4.801, 3.956, 19.964], [0.876, 5.879, 19.403], [0.739, 5.835, 21.572], [7.647, 9.386, 17.998], [1.989, 5.839, 23.16], [7.244, 5.841, 23.161], [2.186, 7.525, 19.567], [10.173, 2.009, 17.877], [8.168, 7.682, 15.91], [9.826, 0.592, 22.055], [3.461, 9.344, 21.775], [3.137, 0.592, 23.59], [3.462, 5.843, 21.774], [0.736, 2.339, 21.573], [8.392, 0.59, 23.583], [4.577, 0.592, 22.067], [10.318, 9.426, 17.784], [9.048, 7.792, 17.909], [1.038, 9.375, 19.425], [6.24, 9.586, 19.516], [4.577, 4.094, 22.064], [2.565, 5.864, 17.585], [0.847, 2.439, 19.449], [7.323, 4.02, 19.329], [0.738, 9.336, 21.573], [8.709, 2.34, 21.767], [1.99, 2.341, 23.16], [3.135, 7.591, 23.589], [6.31, 5.653, 19.546], [2.273, 2.667, 17.687], [3.434, 0.647, 17.693], [5.031, 2.751, 17.608], [0.058, 6.465, 17.499], [10.271, 3.195, 11.244], [4.696, 4.51, 13.192], [8.649, 2.957, 15.569], [6.369, 0.626, 12.549], [0.904, 2.689, 13.624], [6.525, 7.281, 12.478], [8.222, 2.322, 13.085], [2.801, 1.314, 13.46], [0.889, 9.484, 15.968], [3.079, 5.81, 14.567], [6.363, 8.636, 16.553], [2.131, 0.662, 19.383], [6.092, 1.219, 15.18], [10.192, 4.156, 19.898], [8.833, 0.553, 18.479], [0.458, 2.442, 15.978]]}, "structure_after_r2SCAN": {"cell_angstrom": [10.5, 10.5, 29.0], "elements": "O O Si O O O O O O O Si O O O Si Si O O Si Si O O Si Si O O Si O Si Si O Si Si Si Si Si O Si Si O Si O Si O O O O O Si O O O O O O Si O O O O O O O Si O O Si O O O O O O Hf Hf Hf O O O Hf O O O O O Hf O O O Hf Hf Hf O O O Hf O O O O O Hf O O O O O O O Hf O O O O Hf O Hf O O Hf Hf O O O Hf O O O O O Hf O Hf Hf Hf Hf O Hf O O O Hf O Hf O Ce O O O Ce O O O Mg O Ce Mg O Mg O O O Mg Ce", "tags": "10100010110100101111011010000011100011111111101011110000100000100001011122112221211122111112122221211212212122121111121221112222222111121112222111111111111111111111", "positions_angstrom": [[8.485, 8.694, 10.34], [10.096, 2.97, 6.334], [1.362, 9.62, 11.462], [10.276, 7.886, 8.457], [8.275, 9.634, 7.813], [0.673, 5.413, 7.575], [8.247, 4.808, 10.659], [6.567, 9.819, 5.668], [1.176, 6.374, 10.027], [1.47, 0.415, 12.373], [7.968, 6.648, 6.682], [6.956, 4.318, 14.233], [10.433, 0.871, 7.878], [6.603, 4.826, 8.675], [8.486, 3.861, 13.924], [10.237, 1.318, 6.323], [9.606, 4.816, 13.244], [7.154, 9.884, 14.614], [7.962, 1.483, 11.944], [2.269, 5.51, 10.819], [8.426, 7.992, 5.827], [3.487, 2.353, 11.469], [6.071, 0.481, 14.013], [3.906, 7.888, 8.233], [3.591, 6.389, 11.263], [9.047, 0.356, 5.699], [1.273, 0.52, 8.709], [5.052, 3.951, 6.853], [8.095, 9.594, 6.201], [8.754, 8.41, 8.765], [6.406, 6.685, 10.695], [3.964, 8.006, 11.18], [3.13, 2.706, 9.941], [2.573, 0.771, 6.169], [4.541, 2.48, 7.304], [5.128, 10.182, 6.334], [2.628, 8.689, 11.772], [8.624, 9.044, 14.601], [9.129, 9.121, 11.757], [8.376, 8.361, 13.038], [6.681, 5.176, 10.295], [5.029, 8.505, 12.255], [0.403, 4.049, 12.571], [2.746, 4.293, 9.897], [1.638, 5.057, 12.24], [2.347, 10.496, 7.605], [4.574, 10.379, 14.053], [4.578, 6.407, 8.084], [9.09, 3.509, 10.241], [2.75, 9.864, 17.562], [5.757, 4.258, 11.299], [8.134, 2.185, 10.496], [7.896, 7.128, 8.252], [5.435, 1.147, 7.016], [3.135, 2.264, 6.508], [9.962, 4.317, 7.296], [8.922, 0.188, 11.953], [4.354, 2.448, 8.91], [2.32, 7.533, 7.994], [6.473, 6.124, 6.325], [8.878, 5.3, 6.572], [1.109, 0.936, 5.488], [4.162, 8.515, 9.684], [0.96, 6.769, 8.469], [9.624, 3.639, 8.743], [4.681, 8.892, 7.219], [5.628, 5.337, 7.476], [1.847, 1.87, 9.397], [3.78, 10.468, 5.41], [0.134, 8.657, 11.884], [9.978, 9.815, 14.764], [1.106, 9.934, 9.885], [6.42, 6.562, 21.402], [7.674, 3.06, 22.983], [6.731, 2.985, 19.291], [6.856, 3.16, 16.069], [9.143, 6.564, 21.589], [6.42, 3.061, 21.401], [6.382, 1.311, 23.358], [4.189, 8.126, 14.29], [6.381, 8.317, 23.358], [2.554, 4.914, 19.535], [10.476, 8.349, 19.672], [7.677, 2.296, 17.551], [1.128, 4.813, 23.35], [10.259, 8.312, 21.876], [5.252, 1.392, 19.572], [0.839, 5.104, 15.376], [2.146, 1.273, 15.619], [4.14, 8.304, 18.064], [1.791, 6.735, 15.778], [7.677, 10.059, 22.983], [7.807, 1.333, 19.83], [3.895, 3.063, 21.598], [6.423, 10.057, 21.4], [10.257, 4.812, 21.875], [1.128, 1.312, 23.351], [10.607, 1.253, 19.806], [9.144, 10.061, 21.59], [5.287, 6.465, 17.945], [5.358, 8.429, 19.718], [5.007, 8.315, 21.888], [4.931, 8.289, 16.058], [8.824, 8.31, 23.406], [3.569, 4.812, 23.41], [2.218, 8.555, 15.024], [6.381, 4.815, 23.358], [3.978, 3.264, 14.21], [8.822, 4.812, 23.402], [2.42, 10.061, 22.983], [7.932, 7.708, 18.876], [1.127, 8.312, 23.351], [5.334, 10.09, 17.713], [5.712, 6.708, 13.81], [3.984, 4.857, 18.172], [5.217, 4.642, 19.788], [1.271, 6.559, 19.239], [1.171, 6.556, 21.394], [7.978, 10.035, 17.828], [2.421, 6.56, 22.982], [7.676, 6.562, 22.983], [2.559, 8.217, 19.431], [10.478, 2.726, 17.755], [8.342, 8.103, 15.899], [10.258, 1.313, 21.877], [3.892, 10.065, 21.598], [3.568, 1.313, 23.413], [3.893, 6.564, 21.596], [1.167, 3.06, 21.396], [8.824, 1.311, 23.405], [5.009, 1.313, 21.889], [10.629, 10.114, 17.639], [9.379, 8.458, 17.8], [1.402, 10.063, 19.252], [6.6, 10.293, 19.339], [5.009, 4.815, 21.886], [2.848, 6.499, 17.468], [1.226, 3.136, 19.277], [7.691, 4.712, 18.998], [1.17, 10.058, 21.396], [9.141, 3.061, 21.589], [2.422, 3.062, 22.982], [3.567, 8.312, 23.411], [6.686, 6.325, 19.368], [2.582, 3.377, 17.508], [3.777, 1.304, 17.484], [5.335, 3.43, 17.416], [0.376, 7.126, 17.357], [10.418, 3.411, 11.168], [4.826, 4.89, 13.156], [8.892, 3.391, 15.431], [6.507, 0.97, 12.517], [0.977, 2.922, 13.573], [6.7, 7.502, 12.339], [8.49, 2.502, 13.056], [2.922, 1.578, 13.393], [1.166, 10.029, 15.834], [3.312, 6.281, 14.504], [6.658, 9.193, 16.476], [2.518, 1.358, 19.186], [6.126, 1.618, 15.163], [10.589, 4.87, 19.712], [9.2, 1.205, 18.322], [0.762, 3.12, 15.868]]}, "run_times": ["melt and quench of 2 cells with the learned potential PET-MAD, 64 runs (164 atoms): 2,116 to 5,305 s each on 4 vCPUs (AMD EPYC, Intel Xeon).", "r²SCAN relaxation, 128 runs (164 atoms): 418 to 20,547 s each on 16 vCPUs (AMD EPYC, Intel Xeon).", "HSE06 single point, 4 runs (164 atoms): 503 to 865 s each on 16 vCPUs (AMD EPYC, Intel Xeon)."]}